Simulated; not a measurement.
{"material": "TiAl(101) on C-ended Ti₃AlC(001) (antiperovskite structure)", "family": "metal films on conducting carbides and nitrides", "design": {"metal": "TiAl(101)", "substrate": "Ti3AlC(001):C"}, "interface": "TiAl(101) on C-ended Ti₃AlC(001) (antiperovskite structure)", "metal_structure": "L1₀", "model": "A clean film on a clean face, at 0 K. It is strained to a common cell with at least six of its atoms to a layer, and never to a smaller one or a multiple of that, even where the two lattices match, so it usually meets the face at many different sites. The work of adhesion is the work to part them, or twice the metal's surface energy if that is less. The contact angle follows from it by the Young–Dupré equation.", "method": "r²SCAN+rVV10 with PAW at 450 eV, in the DFT code. The learned potential PET-MAD searched for the face's reconstruction and the film's placing, and DFT relaxed the lowest that it found, with the ceramic's lower half held and the film's outer layers rigid. There is no dipole correction. Each material's crystal and surface energy, and an insulator's band edges, were calculated once beforehand, and aren't among this design's timed runs.", "check_against_measurements": {"summary": "The work of adhesion was compared with published wetting, mostly read at second hand (Samsonov 1980, Xiao 1996, Nicholas 1998, Frage 2002, and others). Nearly all is of liquid drops, whose works were divided by 0.78, the median ratio of the liquids' measured tensions to the calculated surface energies. Only six pairs on these crystals were scored, too few for a verdict. Changes between Ag, Cu, Co and Ni on TiN were 0.89 J/m² off, against 1.68 for predicting none. The one change of substrate was 2.7 J/m² off, against a single doubtful angle for Co on ZrN, so the least change is supported only for a change of metal. On TiN and TiC, Ag, Cu, Co and Sn came out 0.5 to 1.2 J/m² too high. Pairs that reacted in the laboratory or were disputed were left out, though some are allowed here, such as Co on TiC. The angle was not scored, and the height is unchecked. Those six are all on the rock salt structure. Two that were found later, Cu on Mo₂C and Ag on Ti₂SnC, were missed by 0.1 and 0.2 J/m². The second was calculated to wet fully, so its value is just twice silver's surface energy. The other structures are unchecked, as are films of Sb, Bi and compounds.", "properties": {"work of adhesion": {"bar": "missed, with an error in a change of 1.30 J/m² where at most 0.45 was allowed, on 4 independent changes where 8 were needed", "least_change_taken_as_resolved": "1.5 J/m²"}}}, "warnings": ["This face's ending names its highest atoms, or an ionic crystal's highest cation, which needn't make up its whole outer plane.", "The film is perfectly ordered, and none of its elements is let gather at a face. Its contact angle is only formal."], "caution": "Some of these results are doubtful; see the notes after them.", "work_of_adhesion_J_per_m2": 3.43, "work_to_part_J_per_m2": 3.43, "work_to_part_before_sides_relax_J_per_m2": 4.42, "work_to_part_by_PET_MAD_J_per_m2": 3.07, "given_back_as_sides_relax_J_per_m2": {"film": 0.6, "ceramic": 0.39}, "contact_angle_degrees": 48, "metal_surface_energy_J_per_m2": 2.05, "ceramic_surface_energy_mean_of_both_faces_J_per_m2": 2.25, "first_layer_above_highest_ceramic_atom_angstrom": 1.96, "first_layer_to_nearest_ceramic_atom": {"Al–Ti": {"least_angstrom": 2.66, "mean_angstrom": 2.72, "film_atoms": 6, "film_atoms_near_the_least": 6, "near_means_within_angstrom": 0.35}, "Al–Al": {"least_angstrom": 4.0, "mean_angstrom": 4.54, "film_atoms": 6, "film_atoms_near_the_least": 2, "near_means_within_angstrom": 0.35}, "Al–C": {"least_angstrom": 2.12, "mean_angstrom": 3.04, "film_atoms": 6, "film_atoms_near_the_least": 1, "near_means_within_angstrom": 0.35}, "Ti–Ti": {"least_angstrom": 2.52, "mean_angstrom": 2.7, "film_atoms": 6, "film_atoms_near_the_least": 5, "near_means_within_angstrom": 0.35}, "Ti–Al": {"least_angstrom": 4.5, "mean_angstrom": 4.88, "film_atoms": 6, "film_atoms_near_the_least": 1, "near_means_within_angstrom": 0.35}, "Ti–C": {"least_angstrom": 2.09, "mean_angstrom": 2.49, "film_atoms": 6, "film_atoms_near_the_least": 4, "near_means_within_angstrom": 0.35}}, "in_the_top_angstrom_of_a_cell_of_the_bare_face": "1 C and 2 Ti", "area_angstrom2": 86.5, "film_principal_strains": [0.0381, 0.0038], "angle_as_laid_between_film_shortest_in_plane_bond_and_face_shortest_repeat_degrees": 14.0, "k_mesh": [5, 2, 1], "crystals": ["Ti₃AlC is indexed in Pm-3m, with a = 4.160 Å, as DFT relaxed it. It started from the Materials Project's entry mp-3271, which PET-MAD relaxed first.", "TiAl is indexed in P4/mmm, with a = 2.806 Å, c = 4.057 Å, as DFT relaxed it. It started from the Materials Project's entry mp-1953, which PET-MAD relaxed first."], "structure_relaxed_by_PET_MAD": {"cell_angstrom": [[4.16, 4.16, 0.0], [-8.321, 12.481, 0.0], [0.0, 0.0, 26.406]], "elements": ["Ti", "Ti", "Ti", "Ti", "Ti", "Al", "Al", "Al", "Al", "Al", "Ti", "Ti", "Ti", "Ti", "Ti", "Ti", "Ti", "Ti", "Ti", "Ti", "C", "C", "C", "C", "C", "Ti", "Ti", "Ti", "Ti", "Ti", "Al", "Al", "Al", "Al", "Al", "Ti", "Ti", "Ti", "Ti", "Ti", "Ti", "Ti", "Ti", "Ti", "Ti", "C", "C", "C", "C", "C", "Ti", "Ti", "Ti", "Ti", "Ti", "Ti", "Al", "Al", "Al", "Al", "Al", "Al", "Ti", "Ti", "Ti", "Ti", "Ti", "Ti", "Al", "Al", "Al", "Al", "Al", "Al", "Ti", "Ti", "Ti", "Ti", "Ti", "Ti", "Al", "Al", "Al", "Al", "Al", "Al", "Ti", "Ti", "Ti", "Ti", "Ti", "Ti", "Al", "Al", "Al", "Al", "Al", "Al"], "positions_angstrom": [[-2.081, 10.401, 5.5], [-6.241, 10.401, 5.5], [2.08, 2.08, 5.5], [2.08, 6.24, 5.5], [-2.081, 6.24, 5.5], [-4.16, 8.321, 5.611], [-4.16, 12.481, 5.611], [-0.0, 0.0, 5.611], [-0.0, 4.16, 5.611], [-0.0, 8.321, 5.611], [-2.08, 8.321, 7.549], [-2.08, 12.481, 7.549], [-6.241, 12.481, 7.549], [2.08, 4.16, 7.549], [-2.08, 4.16, 7.549], [-4.16, 10.401, 7.549], [-4.16, 14.561, 7.549], [0.0, 2.08, 7.549], [-0.0, 6.24, 7.549], [-4.16, 6.24, 7.549], [-2.08, 10.401, 7.549], [-6.241, 10.401, 7.549], [2.08, 2.08, 7.549], [2.08, 6.24, 7.549], [-2.08, 6.24, 7.549], [-2.046, 10.374, 9.696], [-6.241, 10.38, 9.621], [2.092, 2.12, 9.613], [2.062, 6.252, 9.632], [-2.087, 6.26, 9.663], [-4.17, 8.318, 9.605], [-4.168, 12.46, 9.608], [0.027, 0.044, 9.602], [-0.01, 4.144, 9.558], [-0.02, 8.325, 9.59], [-1.621, 8.298, 11.862], [-2.352, 12.47, 11.68], [-6.183, 12.529, 11.634], [2.242, 4.185, 11.688], [-2.494, 4.091, 11.739], [-4.219, 10.153, 11.676], [-4.159, 14.662, 11.627], [0.038, 2.356, 11.711], [0.002, 5.825, 11.699], [0.068, 10.801, 11.772], [-2.064, 10.35, 12.013], [-6.259, 10.431, 11.708], [-6.225, 14.591, 11.691], [2.109, 6.241, 11.752], [-2.062, 6.163, 11.815], [-2.094, 14.934, 13.788], [0.887, 14.543, 14.044], [-6.155, 14.564, 13.788], [-6.2, 21.924, 13.962], [-3.606, 20.927, 14.087], [-9.031, 22.304, 14.121], [-1.151, 12.504, 14.087], [-6.946, 24.407, 14.218], [-0.019, 16.995, 13.807], [-5.791, 18.911, 13.85], [-4.114, 16.7, 13.672], [-4.143, 23.86, 14.075], [1.153, 16.267, 16.258], [-8.545, 23.887, 16.385], [-1.708, 16.891, 16.163], [-3.053, 22.527, 16.324], [-4.457, 17.694, 16.2], [-5.761, 23.207, 16.367], [-0.932, 14.169, 16.284], [-6.463, 25.971, 16.384], [-3.846, 14.839, 16.127], [-5.166, 20.429, 16.309], [-2.403, 19.722, 16.339], [-7.845, 21.135, 16.342], [-2.574, 13.652, 18.598], [-8.121, 25.44, 18.598], [-1.187, 18.506, 18.598], [-6.734, 19.893, 18.598], [-3.961, 19.199, 18.598], [-5.348, 24.746, 18.598], [-0.494, 15.732, 18.598], [-6.041, 27.52, 18.598], [-3.267, 16.426, 18.598], [-4.654, 21.973, 18.598], [-1.88, 21.279, 18.598], [-7.428, 22.666, 18.598], [-2.125, 15.223, 20.906], [0.648, 14.529, 20.906], [-4.899, 15.916, 20.906], [-6.286, 21.463, 20.906], [-3.512, 20.77, 20.906], [-9.059, 22.157, 20.906], [-1.432, 12.449, 20.906], [-6.979, 24.237, 20.906], [-0.045, 17.303, 20.906], [-5.592, 18.69, 20.906], [-2.818, 17.996, 20.906], [-4.205, 23.544, 20.906]]}, "structure_relaxed_by_DFT": {"cell_angstrom": [[4.16, 4.16, 0.0], [-8.321, 12.481, 0.0], [0.0, 0.0, 26.406]], "elements": ["Ti", "Ti", "Ti", "Ti", "Ti", "Al", "Al", "Al", "Al", "Al", "Ti", "Ti", "Ti", "Ti", "Ti", "Ti", "Ti", "Ti", "Ti", "Ti", "C", "C", "C", "C", "C", "Ti", "Ti", "Ti", "Ti", "Ti", "Al", "Al", "Al", "Al", "Al", "Ti", "Ti", "Ti", "Ti", "Ti", "Ti", "Ti", "Ti", "Ti", "Ti", "C", "C", "C", "C", "C", "Ti", "Ti", "Ti", "Ti", "Ti", "Ti", "Al", "Al", "Al", "Al", "Al", "Al", "Ti", "Ti", "Ti", "Ti", "Ti", "Ti", "Al", "Al", "Al", "Al", "Al", "Al", "Ti", "Ti", "Ti", "Ti", "Ti", "Ti", "Al", "Al", "Al", "Al", "Al", "Al", "Ti", "Ti", "Ti", "Ti", "Ti", "Ti", "Al", "Al", "Al", "Al", "Al", "Al"], "positions_angstrom": [[-2.081, 10.401, 5.5], [-6.241, 10.401, 5.5], [2.08, 2.08, 5.5], [2.08, 6.24, 5.5], [-2.081, 6.24, 5.5], [-4.16, 8.321, 5.611], [-4.16, 12.481, 5.611], [-0.0, 0.0, 5.611], [-0.0, 4.16, 5.611], [-0.0, 8.321, 5.611], [-2.08, 8.321, 7.549], [-2.08, 12.481, 7.549], [-6.241, 12.481, 7.549], [2.08, 4.16, 7.549], [-2.08, 4.16, 7.549], [-4.16, 10.401, 7.549], [-4.16, 14.561, 7.549], [0.0, 2.08, 7.549], [0.0, 6.24, 7.549], [-4.16, 6.24, 7.549], [-2.08, 10.401, 7.549], [-6.241, 10.401, 7.549], [2.08, 2.08, 7.549], [2.08, 6.24, 7.549], [-2.08, 6.24, 7.549], [-2.04, 10.369, 9.686], [-6.234, 10.373, 9.605], [2.094, 2.124, 9.599], [2.064, 6.272, 9.616], [-2.093, 6.261, 9.652], [-4.172, 8.306, 9.573], [-4.172, 12.476, 9.59], [0.036, 0.046, 9.601], [0.014, 4.143, 9.547], [-0.006, 8.299, 9.548], [-1.607, 8.294, 11.858], [-2.364, 12.444, 11.652], [-6.132, 12.529, 11.626], [2.249, 4.202, 11.685], [-2.505, 4.109, 11.744], [-4.175, 10.093, 11.685], [-4.131, 14.686, 11.596], [0.035, 2.361, 11.731], [-0.0, 5.826, 11.717], [0.082, 10.871, 11.829], [-2.034, 10.342, 11.958], [-6.221, 10.423, 11.698], [-6.217, 14.599, 11.686], [2.109, 6.25, 11.729], [-2.062, 6.176, 11.794], [-2.082, 14.95, 13.776], [0.918, 14.578, 14.005], [-6.08, 14.648, 13.773], [-6.234, 21.939, 13.925], [-3.689, 20.882, 14.022], [-9.032, 22.316, 14.099], [-1.141, 12.523, 14.039], [-6.946, 24.439, 14.192], [0.006, 17.039, 13.757], [-5.851, 18.88, 13.817], [-4.04, 16.748, 13.596], [-4.174, 23.858, 14.03], [1.16, 16.286, 16.216], [-8.535, 23.904, 16.342], [-1.702, 16.92, 16.161], [-3.064, 22.516, 16.304], [-4.466, 17.686, 16.165], [-5.766, 23.204, 16.338], [-0.932, 14.172, 16.253], [-6.471, 25.98, 16.348], [-3.834, 14.845, 16.105], [-5.172, 20.426, 16.285], [-2.413, 19.741, 16.303], [-7.845, 21.126, 16.304], [-2.57, 13.654, 18.549], [-8.117, 25.442, 18.549], [-1.183, 18.508, 18.549], [-6.73, 19.895, 18.549], [-3.957, 19.202, 18.549], [-5.344, 24.749, 18.549], [-0.49, 15.734, 18.549], [-6.037, 27.522, 18.549], [-3.263, 16.428, 18.549], [-4.65, 21.975, 18.549], [-1.876, 21.282, 18.549], [-7.424, 22.668, 18.549], [-2.121, 15.225, 20.857], [0.652, 14.532, 20.857], [-4.895, 15.918, 20.857], [-6.282, 21.466, 20.857], [-3.508, 20.772, 20.857], [-9.055, 22.159, 20.857], [-1.428, 12.452, 20.857], [-6.975, 24.239, 20.857], [-0.041, 17.305, 20.857], [-5.588, 18.692, 20.857], [-2.814, 17.999, 20.857], [-4.201, 23.546, 20.857]]}, "notes_on_the_results": {"warnings": ["The first layer's atoms have moved sideways against one another by 0.7 Å in rms, so that layer has turned or rearranged under the rest of the film, and the results are for that structure. In PET-MAD this placing takes 3.07 J/m² to part, against a median of 3.02 for all 16.", "Relaxed from where they part, the two sides would give 3.50 J/m². The work to part is less, since a side lies lower when it's relaxed as it was first made."]}, "run_times": ["search of a film's placings with PET-MAD (98 atoms): 70 s on 16 vCPUs (AMD EPYC).", "r²SCAN+rVV10 relaxation of a slab, 5 runs (48 to 98 atoms): 64 to 523 s each on 16 vCPUs (AMD EPYC, Intel Xeon)."]}